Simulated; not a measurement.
{"formula": "Co2O3", "space_group": "Pbca", "property": "lattice thermal conductivity", "of": {"temperature_K": 300}, "method": {"name": "the phonons' Boltzmann equation with three-phonon, four-phonon and isotope scattering, and wave-like tunnelling between branches, on forces from r²SCAN+U", "program": "The DFT code, phono3py 4.13 and FourPhonon 1.3, with our own scripts for the force constants", "known_error": "In our test of r²SCAN near 300 K on 44 crystals that are bonded in three dimensions, it lay typically 13% above single crystals' measured values and 50% above polycrystals', and one in ten was off by a factor of 2."}, "notes": ["The conductivity is a mean over directions, for the perfect lattice as it is at 0 K, whether or not that survives to this temperature.", "The force constants were fitted to the forces in 36 randomly displaced supercells, with Born charges found by perturbation theory with r²SCAN+U.", "The strongest bonds set the cubic forces' share, which says little of a loosely held atom.", "The carriers' medians are weighted by the heat that each mode carries, and that of the free path needn't be the product of the other two. These medians follow whichever modes still carry the heat, so more scattering can raise them.", "Branches are counted from the lowest at each wavevector.", "The phonons' mesh has 105 wavevectors, and a listed mode's share of the heat is that of all its equivalent wavevectors together. The modes nearest Γ also stand for the longer waves that the mesh misses, so their shares, and those of the lowest frequencies, depend on the mesh.", "Tunnelling between branches is in the conductivity, and is left out of the shares of the heat and of the medians.", "An element's sites are numbered in the order in which the structure lists them.", "Wavevectors q are in the reciprocal axes of the conventional cell.", "The remaining notes are on the crystal's structure and ground state.", "In a compound of low-spin Fe, Co or Ni without moments, the gap in r²SCAN+U can be too wide as well as too narrow."], "caution": "The crystal's structure or ground state is in some doubt; see the notes after the results.", "structure": {"cell": {"a": 4.789, "b": 5.056, "c": 13.791}, "sites": [["Co", "8c", 0.0008, 0.1762, 0.0763], ["Co", "8c", 0.0004, 0.2462, 0.8235], ["O", "8c", 0.1425, 0.1139, 0.2027], ["O", "8c", 0.1509, 0.6617, 0.5513], ["O", "8c", 0.1966, 0.5331, 0.8764]], "relaxed_in": "r²SCAN+U (U = 2.3 eV on Co)", "starting_structure": "a guess, made by putting other elements into another crystal's structure, and relaxing or resizing it with learned potentials"}, "values": {"conductivity_W_per_m_K": 61, "conductivity_by_axis_W_per_m_K": {"a": 71, "b": 63, "c": 49}, "isotopically_pure_conductivity_W_per_m_K": 62, "conductivity_in_100_nm_grains_W_per_m_K": 26, "conductivity_by_axis_within_one_100_nm_grain_W_per_m_K": {"a": 30, "b": 29, "c": 18}, "frequency_below_which_heat_is_carried_in_100_nm_grains_cm-1": {"50%": 170, "90%": 304}, "percent_of_heat_by_the_lowest_three_branches_in_100_nm_grains": 38, "lattice_thermal_diffusivity_mm2_per_s": 19, "isochoric_heat_capacity_MJ_per_m3_K": 3.19, "heat_carriers": {"median_free_path_nm": 130, "median_speed_km_per_s": 4.9, "median_lifetime_ps": 25, "percent_of_heat_capacity_that_carries_half_the_heat": 1.3}, "frequency_below_which_heat_is_carried_cm-1": {"50%": 128, "90%": 236}, "percent_of_heat_by_frequency_cm-1": {"0 to 50": 9, "50 to 100": 27, "100 to 150": 23, "150 to 200": 22, "200 to 250": 11, "250 to 300": 3, "over 300": 5}, "percent_of_heat_by_branch": {"1": 24, "2": 18, "3": 14, "4": 5, "5": 13, "6": 3, "7 to 120": 23}, "modes_that_carry_the_most_heat": [{"branch": 5, "at": "q = (1/7, 0, 1/3)", "equivalent_wavevectors": 4, "frequency_cm-1": 109, "speed_km_per_s": 8.3, "lifetime_ps": 54, "percent_of_heat": 4.1}, {"branch": 3, "at": "q = (1/7, 0, 0)", "equivalent_wavevectors": 2, "frequency_cm-1": 87, "speed_km_per_s": 8.6, "lifetime_ps": 76, "percent_of_heat": 3.7}, {"branch": 2, "at": "q = (0, 0, 1/3)", "equivalent_wavevectors": 2, "frequency_cm-1": 41, "speed_km_per_s": 5.0, "lifetime_ps": 260, "percent_of_heat": 3.4}, {"branch": 1, "at": "q = (1/7, 1/5, 1/3)", "equivalent_wavevectors": 8, "frequency_cm-1": 91, "speed_km_per_s": 5.0, "lifetime_ps": 55, "percent_of_heat": 3.2}, {"branch": 1, "at": "q = (1/7, 0, 0)", "equivalent_wavevectors": 2, "frequency_cm-1": 50, "speed_km_per_s": 4.9, "lifetime_ps": 180, "percent_of_heat": 2.9}, {"branch": 1, "at": "q = (0, 0, 1/3)", "equivalent_wavevectors": 2, "frequency_cm-1": 39, "speed_km_per_s": 4.8, "lifetime_ps": 240, "percent_of_heat": 2.9}, {"branch": 5, "at": "q = (0, 1/5, 1/3)", "equivalent_wavevectors": 4, "frequency_cm-1": 130, "speed_km_per_s": 8.0, "lifetime_ps": 30, "percent_of_heat": 2.7}, {"branch": 2, "at": "q = (1/7, 1/5, 0)", "equivalent_wavevectors": 4, "frequency_cm-1": 82, "speed_km_per_s": 5.0, "lifetime_ps": 65, "percent_of_heat": 2.3}], "heat_capacity_weighted_anharmonic_linewidth_percent_of_frequency": 0.3, "cubic_forces_at_classical_thermal_displacements_percent_of_harmonic": 10, "four_phonon_percent_of_heat_carrying_phonons_scattering": 1, "tunnelling_percent_of_conductivity": 1}, "ground_state": {"method": "r²SCAN+U", "program": "dft", "energy_above_hull_meV_per_atom": 66, "magnetic_order": "none"}, "notes_on_the_results": {"notes": ["The conductivity would be 1% higher without four-phonon scattering, and unchanged in the relaxation-time approximation.", "Our own correction for the longest sound waves, which phono3py's mesh samples poorly, gives 16% of the conductivity.", "The grains' walls are taken to scatter every phonon. The conductivity in grains includes 0.81 W/(m K) of tunnelling, which was calculated again with the walls' scattering added to the modes' widths. The values by axis within one grain include tunnelling.", "By the fitted force constants, the lowest optical mode at Γ is 112 cm⁻¹, moving the atoms mostly along b, with 72% of its kinetic energy on Co (48% on Co1 and 24% on Co2) and 28% on O (14% on O2 and 11% on O3); and the lowest mode of the waves that double the cell, at q = (0, 0, 1/2), is 58 cm⁻¹, moving the atoms mostly along b, with 71% of its kinetic energy on Co (36% on Co2 and 35% on Co1) and 29% on O. A mode can be low because its atoms are heavy, so these shares needn't show which atom is held most loosely.", "A separate calculation of its harmonic spectrum, by frozen waves, found no imaginary mode at its own wavevectors.", "The remaining notes are on the crystal's structure and ground state.", "Another structure of this formula, one built by analogy with a form of Fe₂O₃, in space group R-3c, lies 22 meV per atom below the crystal."]}, "run_times": {"this_property": ["Drawing of randomly displaced supercells: 4 s on 4 vCPUs (Intel Xeon).", "r²SCAN+U single point, 40 runs: from 10 s (120 atoms, 4 k-points) to 3.3 min (200 atoms, 2×2×2 k-mesh) on 16 vCPUs, summing to 33 min.", "r²SCAN+U DFPT permittivity and Born charges with their ground state (40 atoms, 50 k-points, further k-points of its own for the field's response): 81 s on 16 vCPUs (Intel Xeon).", "phono3py and FourPhonon, phonon Boltzmann transport with three-phonon scattering and randomly sampled four-phonon processes, after a fit of force constants to given forces (40 atoms, 105 three-phonon q-points): 7.0 min on 16 vCPUs (Intel Xeon).", "Together these used 11 vCPU-hours."]}}